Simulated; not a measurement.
{"formula": "K2Pb(OH)6", "space_group": "R-3", "property": "point defect", "of": {"defect": "Cl on O's site"}, "method": {"name": "HSE06 supercell at one k-point, with the atoms held where r²SCAN left them after a search in PBEsol, and corrected for its size", "program": "VASP 6.6.1, with our DFT code for the band gap and the permittivities, and pydefect 0.10.1 for the correction"}, "notes": ["Charges from +1 to −1 were calculated, in a supercell of 105 atoms whose images lie 11.0 Å apart. There, at one mean-value k-point, away from Γ, VASP relaxed eleven defect structures with PBEsol, and then, with r²SCAN, the best at each charge that the defect held. A relaxation stops, often at its first step in the second functional, once it is predicted to gain under 4 meV more in the first or 8 meV in the second, and that gain is counted. One that runs out of steps may have up to 50 meV left. The size correction (after Kumagai and Oba) uses a static permittivity of 7.0 to 7.9 by axis.", "VASP then ran HSE06 on three of the defect's structures and on the perfect cell, with the atoms held. Those are the states that were stable in r²SCAN or might become so, and the hybrid hasn't tested any other charge. The valence-band top is the perfect cell's highest level, moved by r²SCAN's step from its k-point to the true top, and the gap of 3.8 eV is HSE06's by our DFT code. These values leave out spin–orbit coupling, which hardly changes the ground state's gap.", "Only the nearest neighbours are listed, so longer bonds may be left out.", "In such a compound of Pb, HSE06's gap may be too wide as well as too narrow, and the levels' depths err with it.", "The remaining notes are on the crystal's structure and ground state.", "The gap in r²SCAN is typically 20 to 30% too narrow, by our tests."], "caution": "Some of these results are doubtful; see the notes after them.", "structure": {"cell": {"a": 6.641, "c": 12.839}, "sites": [["K", "6c", 0, 0, 0.2875], ["Pb", "3a", 0, 0, 0], ["O", "18f", 0.0293, 0.4472, 0.762], ["H", "18f", 0.0018, 0.449, 0.1953]], "relaxed_in": "r²SCAN", "starting_structure": "a calculated one from the Materials Project"}, "values": {"host_band_gap_eV": 3.79, "stable_charges": null, "transition_levels": [{"charges": "+1/-1", "above_valence_band_eV": null, "below_conduction_band_eV": null}]}, "ground_state": {"method": "r²SCAN", "program": "our DFT code", "energy_above_hull_meV_per_atom": 0, "magnetic_order": "none"}, "notes_on_the_results": {"notes": ["As the Fermi level rises through the gap, the defect's charge seems to go from +1 to −1. (+1/−1) isn't settled: at a charge of 0, the study in r²SCAN, with self-interaction taken out, traps its electron, and the hybrid binds it less than that study does, and by under 0.6 eV if at all, on a structure from that study. Whatever that state's energy, the charges +1 and −1 cross 3.27 eV above the valence-band top and 0.52 eV below the conduction-band bottom, so the donor level is at least that deep. The charge of −1 may not be stable at all, since the state at a charge of 0 may lie lower.", "Counting from the valence-band top, the study from r²SCAN's energies, in the same gap, has (+1/0) at 2.61 eV; (0/−1) unsettled at 3.77 eV. That study's energy at a charge of 0 isn't plain r²SCAN's, whose self-interaction tends to spread a carrier. The trapped electron's energy is taken from its orbital, as calculated in the same structure without that carrier. Not all of that study's levels are settled.", "At a charge of +1, it has 2 H at 2.03 to 2.08 Å and 1 Pb at 2.63 Å, where O had 2 H at 0.98 to 1.84 Å and 1 Pb at 2.18 Å, and one H atom has moved 1.2 Å away from the defect's site. At a charge of −1, it has 3 H at 1.96 to 2.86 Å and 1 Pb at 2.86 Å, where O had 2 H at 0.98 to 1.84 Å and 1 Pb at 2.18 Å, and lies 0.4 Å off the site, and one H atom has moved 1.2 Å away from the defect's site.", "With self-interaction taken out, the study in r²SCAN traps an electron 1.19 eV from the conduction-band bottom, at a charge of 0. Methods can differ by half an eV or more on such a carrier, even on one structure.", "These further numbers aren't settled. A state at a charge of 0 isn't counted, since a carrier is bound less than in r²SCAN with its self-interaction taken out. If it is counted, then by HSE06's own states, at +1, 0 and −1, the metastable (+1/0) lies 0.41 eV below the conduction-band bottom."], "on_the_method": {"known_error": "Twenty donors' levels were 0.13 eV from measured ones on average, but the eight deeper than 0.1 eV were 0.3 off and the worst 1.2."}}, "run_times": {"this_property": ["Our DFT code, r²SCAN single point (15 atoms, 4×4×4 k-mesh): 5 s on 4 vCPUs (Intel Xeon).", "Our DFT code, HSE06 single point (15 atoms, 4×4×4 k-mesh): 23 s on 16 vCPUs (Intel Xeon).", "Our DFT code, r²SCAN single point with band energies (15 atoms, 5×5×5 k-mesh, bands at 4 k-points): 9 s on 4 vCPUs (Intel Xeon).", "Our DFT code, r²SCAN DFPT Γ-point phonons, permittivity and Born charges with their ground state (15 atoms, 80 k-points, further k-points of its own for the field's response): 22 s on 16 vCPUs (AMD EPYC).", "pydefect, finite-size charge corrections, 19 runs: 2 to 4 s each on 4 vCPUs, summing to 53 s.", "Its runs, timed or not, include those on the perfect crystal, and the semilocal search for the defect's structures."]}}